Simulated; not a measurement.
{"material": "amorphous Zn₀.₇Ti₀.₃O₁.₃ on GaN", "family": "amorphous insulators on GaN and silicon carbide", "design": {"channel": "GaN", "host": "Zn", "guest": "Ti", "share": 0.3, "nitrogen": 0}, "what": "one periodic stack of amorphous Zn₀.₇Ti₀.₃O₁.₃ and GaN(0001), with two interfaces", "formula": "Ga120Ti17Zn40H18N120O83", "method": "Quenched from the melt with the learned potential PET-MAD, and partly relaxed in r²SCAN with the channel's inner planes held. The barriers use this stack's line-up, HSE06 edges for the channel, and dielectric-dependent PBE0 edges for the vibrating glass. The channel is two mirrored halves, whose backs are capped with hydrogen and face each other across a gap.", "check_against_measurements": {"summary": "Barriers for holes were compared with 18 photoemission values from three groups, mostly of simple oxides on GaN. A change of insulator within one group's values was 0.63 eV off, against 1.03 eV for predicting no change, but among the metal oxides alone it was hardly better than predicting no change. Barriers for electrons failed the same check (1.6 eV off, no better than no change), and oxynitrides, the interface's own dipole and the other properties are unchecked.", "properties": {"barrier for holes": {"bar": "missed, with an error in a change of 0.63 eV, where 0.5 was allowed and predicting no change gives 1.03", "least_change_taken_as_resolved": "0.65 eV"}}, "failed": {"barrier for electrons": "an error in a change of 1.63 eV, against a bar of 0.50 and 1.60 for predicting no change"}}, "known_limit": "Against 12 measured cases on GaN and SiC, ten of this method's conduction edges were within about 0.8 eV, as often high as low. MgO's was about 3 eV too low, and that of an oxide of Al and Ti 1.5 eV too high. So a change in the barrier for electrons between insulators was no better than predicting none.", "caveats": ["By our own rule, a cell is partly crystallised if its cations' strongest Bragg peak is over half a perfect crystal's. Glassy ones have 0.15 to 0.4 of it, and some lie between.", "The hybrid's gaps of these glasses can miss those of real films by about 2 eV either way. Silica's is 9.9 eV against a measured 8.9 (Afanas'ev and Stesmans, 2000), and MgO's barriers on GaN are 2.3 eV for holes and 0.1 for electrons, against a measured 1.2 and 2.8 (Supardan and colleagues, 2019)."], "against_photoemission": "This very pair wasn't compared. In the check's ZnO on GaN, the barrier for holes is 0.71 eV below one group's measured value. This design may miss by another amount.", "quench_ps": 14.7, "partly_crystallised": false, "strongest_bragg_peak_of_the_cations": 0.454, "barriers_ev": {"electrons": 0.613, "holes": 0.662}, "r2scan_gap_at_one_k_point_ev": 1.853, "largest_force_left_ev_angstrom": 0.067, "structure_from_learned_potential": {"lattice_angstrom": [[9.567, 5.524, 0.0], [-9.567, 5.524, 0.0], [0.0, 0.0, 48.663]], "sites_fractional": [["Ga", 0.9993, 0.5014, 0.5758], ["Ga", 0.1667, 0.834, 0.578], ["Ga", 0.9998, 0.0025, 0.5779], ["Ga", 0.1634, 0.3324, 0.5749], ["Ga", 0.3344, 0.6637, 0.5783], ["Ga", 0.3309, 0.1676, 0.5747], ["Ga", 0.4989, 0.4967, 0.5741], ["Ga", 0.67, 0.8325, 0.5767], ["Ga", 0.4972, 0.9966, 0.5774], ["Ga", 0.6657, 0.3289, 0.576], ["Ga", 0.832, 0.6625, 0.5747], ["Ga", 0.8325, 0.1651, 0.5761], ["N", 0.1697, 0.6692, 0.5644], ["N", 0.3306, 0.9988, 0.564], ["N", 0.1642, 0.1656, 0.5626], ["N", 0.3317, 0.4979, 0.5628], ["N", 0.5004, 0.8307, 0.5645], ["N", 0.4992, 0.3303, 0.5625], ["N", 0.6661, 0.6641, 0.5628], ["N", 0.8355, 0.0011, 0.5632], ["N", 0.6647, 0.1612, 0.5631], ["N", 0.8316, 0.4959, 0.5624], ["N", 0.0005, 0.8352, 0.5645], ["N", 0.9972, 0.334, 0.5631], ["Ga", 0.1677, 0.6674, 0.5238], ["Ga", 0.3331, 0.9993, 0.5235], ["Ga", 0.1659, 0.1661, 0.5228], ["Ga", 0.3329, 0.5002, 0.5229], ["Ga", 0.5001, 0.8329, 0.5239], ["Ga", 0.5002, 0.3329, 0.5226], ["Ga", 0.6668, 0.6669, 0.5228], ["Ga", 0.834, 0.0003, 0.5233], ["Ga", 0.6664, 0.1656, 0.5233], ["Ga", 0.833, 0.499, 0.5227], ["Ga", 0.0009, 0.8345, 0.5237], ["Ga", 0.9992, 0.3333, 0.523], ["N", 0.0, 0.5, 0.51], ["N", 0.1667, 0.8333, 0.51], ["N", 0.0, 0.0, 0.51], ["N", 0.1667, 0.3333, 0.51], ["N", 0.3333, 0.6667, 0.51], ["N", 0.3333, 0.1667, 0.51], ["N", 0.5, 0.5, 0.51], ["N", 0.6667, 0.8333, 0.51], ["N", 0.5, 0.0, 0.51], ["N", 0.6667, 0.3333, 0.51], ["N", 0.8333, 0.6667, 0.51], ["N", 0.8333, 0.1667, 0.51], ["Ga", 0.0, 0.5, 0.4698], ["Ga", 0.1667, 0.8333, 0.4698], ["Ga", 0.0, 0.0, 0.4698], ["Ga", 0.1667, 0.3333, 0.4698], ["Ga", 0.3333, 0.6667, 0.4698], ["Ga", 0.3333, 0.1667, 0.4698], ["Ga", 0.5, 0.5, 0.4698], ["Ga", 0.6667, 0.8333, 0.4698], ["Ga", 0.5, 0.0, 0.4698], ["Ga", 0.6667, 0.3333, 0.4698], ["Ga", 0.8333, 0.6667, 0.4698], ["Ga", 0.8333, 0.1667, 0.4698], ["N", 0.1667, 0.6667, 0.4567], ["N", 0.3333, 1.0, 0.4567], ["N", 0.1667, 0.1667, 0.4567], ["N", 0.3333, 0.5, 0.4567], ["N", 0.5, 0.8333, 0.4567], ["N", 0.5, 0.3333, 0.4567], ["N", 0.6667, 0.6667, 0.4567], ["N", 0.8333, 1.0, 0.4567], ["N", 0.6667, 0.1667, 0.4567], ["N", 0.8333, 0.5, 0.4567], ["N", 0.0, 0.8333, 0.4567], ["N", 1.0, 0.3333, 0.4567], ["Ga", 0.1667, 0.6667, 0.4165], ["Ga", 0.3333, 1.0, 0.4165], ["Ga", 0.1667, 0.1667, 0.4165], ["Ga", 0.3333, 0.5, 0.4165], ["Ga", 0.5, 0.8333, 0.4165], ["Ga", 0.5, 0.3333, 0.4165], ["Ga", 0.6667, 0.6667, 0.4165], ["Ga", 0.8333, 1.0, 0.4165], ["Ga", 0.6667, 0.1667, 0.4165], ["Ga", 0.8333, 0.5, 0.4165], ["Ga", 0.0, 0.8333, 0.4165], ["Ga", 1.0, 0.3333, 0.4165], ["N", 0.0, 0.5, 0.4033], ["N", 0.1667, 0.8333, 0.4033], ["N", 0.0, 0.0, 0.4033], ["N", 0.1667, 0.3333, 0.4033], ["N", 0.3333, 0.6667, 0.4033], ["N", 0.3333, 0.1667, 0.4033], ["N", 0.5, 0.5, 0.4033], ["N", 0.6667, 0.8333, 0.4033], ["N", 0.5, 0.0, 0.4033], ["N", 0.6667, 0.3333, 0.4033], ["N", 0.8333, 0.6667, 0.4033], ["N", 0.8333, 0.1667, 0.4033], ["Ga", 0.0, 0.5, 0.3631], ["Ga", 0.1667, 0.8333, 0.3631], ["Ga", 0.0, 0.0, 0.3631], ["Ga", 0.1667, 0.3333, 0.3631], ["Ga", 0.3333, 0.6667, 0.3631], ["Ga", 0.3333, 0.1667, 0.3631], ["Ga", 0.5, 0.5, 0.3631], ["Ga", 0.6667, 0.8333, 0.3631], ["Ga", 0.5, 0.0, 0.3631], ["Ga", 0.6667, 0.3333, 0.3631], ["Ga", 0.8333, 0.6667, 0.3631], ["Ga", 0.8333, 0.1667, 0.3631], ["N", 0.1667, 0.6667, 0.3499], ["N", 0.3333, 1.0, 0.3499], ["N", 0.1667, 0.1667, 0.3499], ["N", 0.3333, 0.5, 0.3499], ["N", 0.5, 0.8333, 0.3499], ["N", 0.5, 0.3333, 0.3499], ["N", 0.6667, 0.6667, 0.3499], ["N", 0.8333, 1.0, 0.3499], ["N", 0.6667, 0.1667, 0.3499], ["N", 0.8333, 0.5, 0.3499], ["N", 0.0, 0.8333, 0.3499], ["N", 1.0, 0.3333, 0.3499], ["H", 0.3333, 1.0, 0.329], ["H", 0.1667, 0.1667, 0.329], ["H", 0.3333, 0.5, 0.329], ["H", 0.5, 0.8333, 0.329], ["H", 0.6667, 0.6667, 0.329], ["H", 0.6667, 0.1667, 0.329], ["H", 0.8333, 0.5, 0.329], ["H", 0.0, 0.8333, 0.329], ["H", 1.0, 0.3333, 0.329], ["Ga", 0.0016, 0.5016, 0.0023], ["Ga", 0.1657, 0.8348, 1.0], ["Ga", 0.9988, 0.0006, 0.0045], ["Ga", 0.1663, 0.3315, 0.0007], ["Ga", 0.3326, 0.6656, 0.0006], ["Ga", 0.3286, 0.1637, 0.9994], ["Ga", 0.5001, 0.4978, 0.9976], ["Ga", 0.6675, 0.8371, 0.0003], ["Ga", 0.4946, 0.9978, 0.9983], ["Ga", 0.6695, 0.3342, 0.9984], ["Ga", 0.8328, 0.6724, 0.0016], ["Ga", 0.8349, 0.1704, 0.9991], ["N", 0.168, 0.6689, 0.0138], ["N", 0.3322, 0.0004, 0.0129], ["N", 0.1676, 0.1683, 0.0147], ["N", 0.3348, 0.4974, 0.0129], ["N", 0.4996, 0.8351, 0.0126], ["N", 0.5001, 0.3313, 0.0112], ["N", 0.6625, 0.6665, 0.0129], ["N", 0.8296, 0.0034, 0.014], ["N", 0.6641, 0.1652, 0.0118], ["N", 0.8321, 0.5025, 0.0129], ["N", 0.0005, 0.8335, 0.0148], ["N", 0.0006, 0.3335, 0.0137], ["Ga", 0.1673, 0.6675, 0.0536], ["Ga", 0.3335, 0.0002, 0.053], ["Ga", 0.1679, 0.1677, 0.0541], ["Ga", 0.3341, 0.4996, 0.053], ["Ga", 0.5001, 0.8341, 0.053], ["Ga", 0.5002, 0.3333, 0.0523], ["Ga", 0.6654, 0.6663, 0.0532], ["Ga", 0.832, 0.0007, 0.0538], ["Ga", 0.6661, 0.1662, 0.0525], ["Ga", 0.8326, 0.4999, 0.0533], ["Ga", 0.0006, 0.8328, 0.0543], ["Ga", 0.0001, 0.3326, 0.0536], ["N", 0.0, 0.5, 0.0665], ["N", 0.1667, 0.8333, 0.0665], ["N", 0.0, 0.0, 0.0665], ["N", 0.1667, 0.3333, 0.0665], ["N", 0.3333, 0.6667, 0.0665], ["N", 0.3333, 0.1667, 0.0665], ["N", 0.5, 0.5, 0.0665], ["N", 0.6667, 0.8333, 0.0665], ["N", 0.5, 0.0, 0.0665], ["N", 0.6667, 0.3333, 0.0665], ["N", 0.8333, 0.6667, 0.0665], ["N", 0.8333, 0.1667, 0.0665], ["Ga", 0.0, 0.5, 0.1067], ["Ga", 0.1667, 0.8333, 0.1067], ["Ga", 0.0, 0.0, 0.1067], ["Ga", 0.1667, 0.3333, 0.1067], ["Ga", 0.3333, 0.6667, 0.1067], ["Ga", 0.3333, 0.1667, 0.1067], ["Ga", 0.5, 0.5, 0.1067], ["Ga", 0.6667, 0.8333, 0.1067], ["Ga", 0.5, 0.0, 0.1067], ["Ga", 0.6667, 0.3333, 0.1067], ["Ga", 0.8333, 0.6667, 0.1067], ["Ga", 0.8333, 0.1667, 0.1067], ["N", 0.1667, 0.6667, 0.1199], ["N", 0.3333, 1.0, 0.1199], ["N", 0.1667, 0.1667, 0.1199], ["N", 0.3333, 0.5, 0.1199], ["N", 0.5, 0.8333, 0.1199], ["N", 0.5, 0.3333, 0.1199], ["N", 0.6667, 0.6667, 0.1199], ["N", 0.8333, 1.0, 0.1199], ["N", 0.6667, 0.1667, 0.1199], ["N", 0.8333, 0.5, 0.1199], ["N", 0.0, 0.8333, 0.1199], ["N", 1.0, 0.3333, 0.1199], ["Ga", 0.1667, 0.6667, 0.1601], ["Ga", 0.3333, 1.0, 0.1601], ["Ga", 0.1667, 0.1667, 0.1601], ["Ga", 0.3333, 0.5, 0.1601], ["Ga", 0.5, 0.8333, 0.1601], ["Ga", 0.5, 0.3333, 0.1601], ["Ga", 0.6667, 0.6667, 0.1601], ["Ga", 0.8333, 1.0, 0.1601], ["Ga", 0.6667, 0.1667, 0.1601], ["Ga", 0.8333, 0.5, 0.1601], ["Ga", 0.0, 0.8333, 0.1601], ["Ga", 1.0, 0.3333, 0.1601], ["N", 0.0, 0.5, 0.1733], ["N", 0.1667, 0.8333, 0.1733], ["N", 0.0, 0.0, 0.1733], ["N", 0.1667, 0.3333, 0.1733], ["N", 0.3333, 0.6667, 0.1733], ["N", 0.3333, 0.1667, 0.1733], ["N", 0.5, 0.5, 0.1733], ["N", 0.6667, 0.8333, 0.1733], ["N", 0.5, 0.0, 0.1733], ["N", 0.6667, 0.3333, 0.1733], ["N", 0.8333, 0.6667, 0.1733], ["N", 0.8333, 0.1667, 0.1733], ["Ga", 0.0, 0.5, 0.2135], ["Ga", 0.1667, 0.8333, 0.2135], ["Ga", 0.0, 0.0, 0.2135], ["Ga", 0.1667, 0.3333, 0.2135], ["Ga", 0.3333, 0.6667, 0.2135], ["Ga", 0.3333, 0.1667, 0.2135], ["Ga", 0.5, 0.5, 0.2135], ["Ga", 0.6667, 0.8333, 0.2135], ["Ga", 0.5, 0.0, 0.2135], ["Ga", 0.6667, 0.3333, 0.2135], ["Ga", 0.8333, 0.6667, 0.2135], ["Ga", 0.8333, 0.1667, 0.2135], ["N", 0.1667, 0.6667, 0.2266], ["N", 0.3333, 1.0, 0.2266], ["N", 0.1667, 0.1667, 0.2266], ["N", 0.3333, 0.5, 0.2266], ["N", 0.5, 0.8333, 0.2266], ["N", 0.5, 0.3333, 0.2266], ["N", 0.6667, 0.6667, 0.2266], ["N", 0.8333, 1.0, 0.2266], ["N", 0.6667, 0.1667, 0.2266], ["N", 0.8333, 0.5, 0.2266], ["N", 0.0, 0.8333, 0.2266], ["N", 1.0, 0.3333, 0.2266], ["H", 0.3333, 1.0, 0.2476], ["H", 0.1667, 0.1667, 0.2476], ["H", 0.3333, 0.5, 0.2476], ["H", 0.5, 0.8333, 0.2476], ["H", 0.6667, 0.6667, 0.2476], ["H", 0.6667, 0.1667, 0.2476], ["H", 0.8333, 0.5, 0.2476], ["H", 0.0, 0.8333, 0.2476], ["H", 1.0, 0.3333, 0.2476], ["O", 0.2366, 0.0517, 0.7211], ["Ti", 0.842, 0.7069, 0.7341], ["O", 0.7567, 0.5728, 0.8582], ["O", 0.2862, 0.1486, 0.962], ["Ti", 0.1403, 0.1491, 0.9462], ["Zn", 0.0431, 0.594, 0.8985], ["Ti", 0.6226, 0.2811, 0.6813], ["O", 0.5647, 0.8086, 0.7688], ["O", 0.4766, 0.0213, 0.7567], ["Zn", 0.7405, 0.9641, 0.7796], ["O", 0.839, 0.2073, 0.9613], ["Zn", 0.394, 0.4082, 0.9259], ["O", 0.8104, 0.9602, 0.6731], ["O", 0.636, 0.5841, 0.75], ["O", 0.7156, 0.8369, 0.6127], ["O", 0.646, 0.3027, 0.6129], ["Ti", 0.8904, 0.5424, 0.8402], ["Zn", 0.8334, 0.003, 0.6329], ["O", 0.3003, 0.8909, 0.8499], ["Zn", 0.3002, 0.5128, 0.8012], ["Zn", 0.0859, 0.7679, 0.7842], ["Zn", 0.4933, 0.9761, 0.8608], ["O", 0.2309, 0.7254, 0.9149], ["O", 0.4724, 0.1864, 0.8094], ["Zn", 0.9702, 0.2816, 0.7433], ["Ti", 0.1859, 0.9164, 0.8732], ["Ti", 0.1749, 0.1894, 0.6335], ["Zn", 0.1662, 0.571, 0.7478], ["O", 0.9054, 0.7519, 0.6591], ["O", 0.154, 0.8314, 0.9624], ["O", 0.308, 0.0124, 0.902], ["O", 0.4762, 0.9953, 0.9599], ["Zn", 0.3689, 0.2049, 0.8912], ["Zn", 0.1805, 0.3648, 0.688], ["Ti", 0.3491, 0.6895, 0.8942], ["O", 0.3931, 0.2989, 0.8546], ["O", 0.8443, 0.6437, 0.6122], ["O", 0.7333, 0.661, 0.7016], ["O", 0.3936, 0.2782, 0.7659], ["Ti", 0.409, 0.5453, 0.6361], ["O", 0.0715, 0.182, 0.7509], ["O", 0.0423, 0.6747, 0.8214], ["O", 0.1466, 0.0983, 0.6683], ["O", 0.3015, 0.3216, 0.7096], ["Zn", 0.3403, 0.0183, 0.6325], ["O", 0.6624, 0.4495, 0.6623], ["O", 0.3099, 0.1707, 0.6138], ["Zn", 0.0883, 0.3989, 0.8761], ["Zn", 0.5132, 0.6804, 0.9469], ["Ti", 0.0014, 0.6702, 0.632], ["O", 0.3319, 0.5252, 0.7586], ["Zn", 0.9952, 0.6703, 0.9498], ["Zn", 0.1941, 0.2316, 0.8439], ["O", 0.5207, 0.5053, 0.959], ["Zn", 0.3064, 0.9057, 0.9366], ["Zn", 0.8155, 0.1319, 0.6875], ["Ti", 0.5111, 0.658, 0.7467], ["O", 0.2924, 0.3786, 0.6548], ["Zn", 0.0367, 0.0963, 0.888], ["O", 0.228, 0.2375, 0.9125], ["Zn", 0.6537, 0.2102, 0.8142], ["O", 0.846, 0.7067, 0.9636], ["O", 0.1363, 0.0381, 0.8605], ["O", 0.8833, 0.6513, 0.7714], ["O", 0.254, 0.3265, 0.8092], ["Ti", 0.8403, 0.8527, 0.9435], ["O", 0.4816, 0.9948, 0.6151], ["O", 0.9348, 0.6405, 0.7172], ["O", 0.7253, 0.124, 0.7861], ["O", 0.4269, 0.1728, 0.6615], ["O", 0.6501, 0.1371, 0.8498], ["O", 0.7438, 0.2393, 0.9129], ["Zn", 0.7143, 0.589, 0.7898], ["O", 0.9292, 0.4419, 0.8658], ["O", 0.6681, 0.1515, 0.6689], ["O", 0.0048, 0.5143, 0.6141], ["O", 0.7914, 0.3983, 0.6978], ["O", 0.6951, 0.3418, 0.9601], ["O", 0.0274, 0.7454, 0.8797], ["O", 0.5103, 0.7174, 0.7139], ["O", 0.3429, 0.6332, 0.6154], ["O", 0.994, 0.5868, 0.6648], ["Ti", 0.0306, 0.0029, 0.7547], ["O", 0.3931, 0.5769, 0.9147], ["O", 0.1594, 0.3163, 0.962], ["Zn", 0.6673, 0.4744, 0.9371], ["O", 0.5546, 0.4946, 0.8091], ["O", 0.5094, 0.2543, 0.7112], ["O", 0.3395, 0.6527, 0.9635], ["O", 0.0161, 0.4248, 0.7696], ["O", 0.5605, 0.6608, 0.6558], ["O", 0.9897, 0.2902, 0.6691], ["O", 0.9481, 0.8936, 0.7224], ["Ti", 0.4222, 0.313, 0.8057], ["Zn", 0.9933, 0.3457, 0.6309], ["Zn", 0.773, 0.2578, 0.875], ["O", 0.8683, 0.5417, 0.9216], ["O", 0.5379, 0.3866, 0.9053], ["Zn", 0.6516, 0.7807, 0.6869], ["O", 0.1098, 0.4409, 0.7163], ["O", 0.79, 0.4191, 0.814], ["O", 0.2135, 0.749, 0.7606], ["Zn", 0.8357, 0.6727, 0.8925], ["O", 0.4987, 0.4838, 0.6124], ["Zn", 0.7289, 0.6976, 0.6345], ["Ti", 0.8766, 0.357, 0.9391], ["O", 0.985, 0.0095, 0.9675], ["O", 0.0406, 0.4169, 0.9161], ["O", 0.0185, 0.0379, 0.6166], ["Zn", 0.185, 0.5008, 0.9456], ["Zn", 0.9731, 0.9305, 0.6813], ["Zn", 0.3954, 0.8245, 0.7759], ["O", 0.4966, 0.8484, 0.8857], ["Zn", 0.873, 0.4612, 0.7759], ["Zn", 0.9832, 0.4454, 0.6906], ["Zn", 0.5685, 0.4436, 0.8652], ["Zn", 0.2638, 0.329, 0.7489], ["Zn", 0.5191, 0.3393, 0.6325], ["O", 0.3451, 0.6947, 0.808], ["O", 0.0089, 0.5056, 0.9643], ["O", 0.1465, 0.9663, 0.7755], ["Zn", 0.3299, 0.066, 0.7575], ["O", 0.038, 0.2244, 0.863], ["O", 0.6817, 0.8416, 0.9613], ["O", 0.7492, 0.7412, 0.9151], ["O", 0.8314, 0.1655, 0.6151], ["O", 0.9888, 0.9958, 0.9201], ["Zn", 0.2255, 0.7021, 0.8341], ["O", 0.8701, 0.9091, 0.7736], ["Zn", 0.6248, 0.1391, 0.9427], ["O", 0.1602, 0.831, 0.618], ["O", 0.2284, 0.5862, 0.8658], ["O", 0.141, 0.3162, 0.6127], ["Ti", 0.3135, 0.1759, 0.6954], ["Zn", 0.5603, 0.3792, 0.7427], ["Ti", 0.6599, 0.1532, 0.7534], ["O", 0.6923, 0.3295, 0.7582], ["Zn", 0.6547, 0.1466, 0.6292], ["Ti", 0.8257, 0.5832, 0.683], ["O", 0.7849, 0.1484, 0.7275]]}, "structure_after_r2scan": {"lattice_angstrom": [[9.567, 5.524, 0.0], [-9.567, 5.524, 0.0], [0.0, 0.0, 48.663]], "sites_fractional": [["Ga", 0.9986, 0.5008, 0.5761], ["Ga", 0.1655, 0.8327, 0.5785], ["Ga", 0.9994, 0.0019, 0.578], ["Ga", 0.1625, 0.3316, 0.5751], ["Ga", 0.334, 0.6631, 0.5784], ["Ga", 0.3303, 0.167, 0.575], ["Ga", 0.4981, 0.4957, 0.5744], ["Ga", 0.6693, 0.8315, 0.5768], ["Ga", 0.4961, 0.9961, 0.5776], ["Ga", 0.665, 0.3288, 0.5764], ["Ga", 0.8316, 0.6621, 0.5749], ["Ga", 0.8311, 0.1645, 0.5761], ["N", 0.1691, 0.6685, 0.5645], ["N", 0.3294, 0.998, 0.5642], ["N", 0.1639, 0.1652, 0.5627], ["N", 0.3312, 0.4973, 0.5629], ["N", 0.4999, 0.8305, 0.5645], ["N", 0.4985, 0.3297, 0.5626], ["N", 0.6654, 0.6631, 0.5629], ["N", 0.835, 0.0006, 0.5633], ["N", 0.6636, 0.161, 0.5632], ["N", 0.8312, 0.4956, 0.5625], ["N", 0.0001, 0.8346, 0.5645], ["N", 0.9965, 0.3335, 0.5632], ["Ga", 0.1676, 0.6674, 0.5239], ["Ga", 0.3328, 0.9992, 0.5236], ["Ga", 0.1659, 0.1662, 0.523], ["Ga", 0.3329, 0.5001, 0.5231], ["Ga", 0.5, 0.833, 0.5241], ["Ga", 0.5002, 0.3328, 0.5228], ["Ga", 0.6667, 0.6667, 0.523], ["Ga", 0.834, 0.0003, 0.5234], ["Ga", 0.6662, 0.1657, 0.5234], ["Ga", 0.8329, 0.4989, 0.5229], ["Ga", 0.0008, 0.8345, 0.5239], ["Ga", 0.9991, 0.3333, 0.5231], ["N", 0.0, 0.5, 0.51], ["N", 0.1667, 0.8333, 0.51], ["N", 0.0, 0.0, 0.51], ["N", 0.1667, 0.3333, 0.51], ["N", 0.3333, 0.6667, 0.51], ["N", 0.3333, 0.1667, 0.51], ["N", 0.5, 0.5, 0.51], ["N", 0.6667, 0.8333, 0.51], ["N", 0.5, 0.0, 0.51], ["N", 0.6667, 0.3333, 0.51], ["N", 0.8333, 0.6667, 0.51], ["N", 0.8333, 0.1667, 0.51], ["Ga", 0.0, 0.5, 0.4698], ["Ga", 0.1667, 0.8333, 0.4698], ["Ga", 0.0, 0.0, 0.4698], ["Ga", 0.1667, 0.3333, 0.4698], ["Ga", 0.3333, 0.6667, 0.4698], ["Ga", 0.3333, 0.1667, 0.4698], ["Ga", 0.5, 0.5, 0.4698], ["Ga", 0.6667, 0.8333, 0.4698], ["Ga", 0.5, 0.0, 0.4698], ["Ga", 0.6667, 0.3333, 0.4698], ["Ga", 0.8333, 0.6667, 0.4698], ["Ga", 0.8333, 0.1667, 0.4698], ["N", 0.1667, 0.6667, 0.4567], ["N", 0.3333, 1.0, 0.4567], ["N", 0.1667, 0.1667, 0.4567], ["N", 0.3333, 0.5, 0.4567], ["N", 0.5, 0.8333, 0.4567], ["N", 0.5, 0.3333, 0.4567], ["N", 0.6667, 0.6667, 0.4567], ["N", 0.8333, 1.0, 0.4567], ["N", 0.6667, 0.1667, 0.4567], ["N", 0.8333, 0.5, 0.4567], ["N", 0.0, 0.8333, 0.4567], ["N", 1.0, 0.3333, 0.4567], ["Ga", 0.1667, 0.6667, 0.4165], ["Ga", 0.3333, 1.0, 0.4165], ["Ga", 0.1667, 0.1667, 0.4165], ["Ga", 0.3333, 0.5, 0.4165], ["Ga", 0.5, 0.8333, 0.4165], ["Ga", 0.5, 0.3333, 0.4165], ["Ga", 0.6667, 0.6667, 0.4165], ["Ga", 0.8333, 1.0, 0.4165], ["Ga", 0.6667, 0.1667, 0.4165], ["Ga", 0.8333, 0.5, 0.4165], ["Ga", 0.0, 0.8333, 0.4165], ["Ga", 1.0, 0.3333, 0.4165], ["N", 0.0, 0.5, 0.4033], ["N", 0.1667, 0.8333, 0.4033], ["N", 0.0, 0.0, 0.4033], ["N", 0.1667, 0.3333, 0.4033], ["N", 0.3333, 0.6667, 0.4033], ["N", 0.3333, 0.1667, 0.4033], ["N", 0.5, 0.5, 0.4033], ["N", 0.6667, 0.8333, 0.4033], ["N", 0.5, 0.0, 0.4033], ["N", 0.6667, 0.3333, 0.4033], ["N", 0.8333, 0.6667, 0.4033], ["N", 0.8333, 0.1667, 0.4033], ["Ga", 0.0, 0.5, 0.3631], ["Ga", 0.1667, 0.8333, 0.3631], ["Ga", 0.0, 0.0, 0.3631], ["Ga", 0.1667, 0.3333, 0.3631], ["Ga", 0.3333, 0.6667, 0.3631], ["Ga", 0.3333, 0.1667, 0.3631], ["Ga", 0.5, 0.5, 0.3631], ["Ga", 0.6667, 0.8333, 0.3631], ["Ga", 0.5, 0.0, 0.3631], ["Ga", 0.6667, 0.3333, 0.3631], ["Ga", 0.8333, 0.6667, 0.3631], ["Ga", 0.8333, 0.1667, 0.3631], ["N", 0.1667, 0.6667, 0.3499], ["N", 0.3333, 1.0, 0.3499], ["N", 0.1667, 0.1667, 0.3499], ["N", 0.3333, 0.5, 0.3499], ["N", 0.5, 0.8333, 0.3499], ["N", 0.5, 0.3333, 0.3499], ["N", 0.6667, 0.6667, 0.3499], ["N", 0.8333, 1.0, 0.3499], ["N", 0.6667, 0.1667, 0.3499], ["N", 0.8333, 0.5, 0.3499], ["N", 0.0, 0.8333, 0.3499], ["N", 1.0, 0.3333, 0.3499], ["H", 0.3333, 1.0, 0.329], ["H", 0.1667, 0.1667, 0.329], ["H", 0.3333, 0.5, 0.329], ["H", 0.5, 0.8333, 0.329], ["H", 0.6667, 0.6667, 0.329], ["H", 0.6667, 0.1667, 0.329], ["H", 0.8333, 0.5, 0.329], ["H", 0.0, 0.8333, 0.329], ["H", 1.0, 0.3333, 0.329], ["Ga", 0.0037, 0.5026, 0.002], ["Ga", 0.1682, 0.8361, 0.9998], ["Ga", 0.0006, 0.0019, 0.0042], ["Ga", 0.1682, 0.3324, 0.0004], ["Ga", 0.3346, 0.6671, 0.0007], ["Ga", 0.3306, 0.1646, 0.9996], ["Ga", 0.5023, 0.4992, 0.9978], ["Ga", 0.6699, 0.8384, 1.0], ["Ga", 0.4974, 0.9995, 0.9984], ["Ga", 0.6715, 0.3366, 0.9982], ["Ga", 0.8353, 0.6736, 0.0013], ["Ga", 0.8368, 0.1726, 0.999], ["N", 0.1698, 0.6701, 0.0138], ["N", 0.3344, 0.0014, 0.0129], ["N", 0.1693, 0.1693, 0.0147], ["N", 0.3365, 0.4985, 0.0128], ["N", 0.5024, 0.8365, 0.0125], ["N", 0.5018, 0.3327, 0.0113], ["N", 0.6652, 0.6682, 0.0128], ["N", 0.8318, 0.005, 0.0137], ["N", 0.6664, 0.1675, 0.0119], ["N", 0.8346, 0.5039, 0.0129], ["N", 0.0029, 0.8352, 0.0147], ["N", 0.0028, 0.3347, 0.0136], ["Ga", 0.1674, 0.6676, 0.0535], ["Ga", 0.3336, 0.0002, 0.053], ["Ga", 0.168, 0.1679, 0.054], ["Ga", 0.3341, 0.4995, 0.0529], ["Ga", 0.5005, 0.8343, 0.0529], ["Ga", 0.5004, 0.3334, 0.0523], ["Ga", 0.6658, 0.6665, 0.0531], ["Ga", 0.8321, 0.0009, 0.0536], ["Ga", 0.6663, 0.1666, 0.0524], ["Ga", 0.8329, 0.5002, 0.0532], ["Ga", 0.0008, 0.833, 0.0541], ["Ga", 0.0004, 0.3329, 0.0535], ["N", 0.0, 0.5, 0.0665], ["N", 0.1667, 0.8333, 0.0665], ["N", 0.0, 0.0, 0.0665], ["N", 0.1667, 0.3333, 0.0665], ["N", 0.3333, 0.6667, 0.0665], ["N", 0.3333, 0.1667, 0.0665], ["N", 0.5, 0.5, 0.0665], ["N", 0.6667, 0.8333, 0.0665], ["N", 0.5, 0.0, 0.0665], ["N", 0.6667, 0.3333, 0.0665], ["N", 0.8333, 0.6667, 0.0665], ["N", 0.8333, 0.1667, 0.0665], ["Ga", 0.0, 0.5, 0.1067], ["Ga", 0.1667, 0.8333, 0.1067], ["Ga", 0.0, 0.0, 0.1067], ["Ga", 0.1667, 0.3333, 0.1067], ["Ga", 0.3333, 0.6667, 0.1067], ["Ga", 0.3333, 0.1667, 0.1067], ["Ga", 0.5, 0.5, 0.1067], ["Ga", 0.6667, 0.8333, 0.1067], ["Ga", 0.5, 0.0, 0.1067], ["Ga", 0.6667, 0.3333, 0.1067], ["Ga", 0.8333, 0.6667, 0.1067], ["Ga", 0.8333, 0.1667, 0.1067], ["N", 0.1667, 0.6667, 0.1199], ["N", 0.3333, 1.0, 0.1199], ["N", 0.1667, 0.1667, 0.1199], ["N", 0.3333, 0.5, 0.1199], ["N", 0.5, 0.8333, 0.1199], ["N", 0.5, 0.3333, 0.1199], ["N", 0.6667, 0.6667, 0.1199], ["N", 0.8333, 1.0, 0.1199], ["N", 0.6667, 0.1667, 0.1199], ["N", 0.8333, 0.5, 0.1199], ["N", 0.0, 0.8333, 0.1199], ["N", 1.0, 0.3333, 0.1199], ["Ga", 0.1667, 0.6667, 0.1601], ["Ga", 0.3333, 1.0, 0.1601], ["Ga", 0.1667, 0.1667, 0.1601], ["Ga", 0.3333, 0.5, 0.1601], ["Ga", 0.5, 0.8333, 0.1601], ["Ga", 0.5, 0.3333, 0.1601], ["Ga", 0.6667, 0.6667, 0.1601], ["Ga", 0.8333, 1.0, 0.1601], ["Ga", 0.6667, 0.1667, 0.1601], ["Ga", 0.8333, 0.5, 0.1601], ["Ga", 0.0, 0.8333, 0.1601], ["Ga", 1.0, 0.3333, 0.1601], ["N", 0.0, 0.5, 0.1733], ["N", 0.1667, 0.8333, 0.1733], ["N", 0.0, 0.0, 0.1733], ["N", 0.1667, 0.3333, 0.1733], ["N", 0.3333, 0.6667, 0.1733], ["N", 0.3333, 0.1667, 0.1733], ["N", 0.5, 0.5, 0.1733], ["N", 0.6667, 0.8333, 0.1733], ["N", 0.5, 0.0, 0.1733], ["N", 0.6667, 0.3333, 0.1733], ["N", 0.8333, 0.6667, 0.1733], ["N", 0.8333, 0.1667, 0.1733], ["Ga", 0.0, 0.5, 0.2135], ["Ga", 0.1667, 0.8333, 0.2135], ["Ga", 0.0, 0.0, 0.2135], ["Ga", 0.1667, 0.3333, 0.2135], ["Ga", 0.3333, 0.6667, 0.2135], ["Ga", 0.3333, 0.1667, 0.2135], ["Ga", 0.5, 0.5, 0.2135], ["Ga", 0.6667, 0.8333, 0.2135], ["Ga", 0.5, 0.0, 0.2135], ["Ga", 0.6667, 0.3333, 0.2135], ["Ga", 0.8333, 0.6667, 0.2135], ["Ga", 0.8333, 0.1667, 0.2135], ["N", 0.1667, 0.6667, 0.2266], ["N", 0.3333, 1.0, 0.2266], ["N", 0.1667, 0.1667, 0.2266], ["N", 0.3333, 0.5, 0.2266], ["N", 0.5, 0.8333, 0.2266], ["N", 0.5, 0.3333, 0.2266], ["N", 0.6667, 0.6667, 0.2266], ["N", 0.8333, 1.0, 0.2266], ["N", 0.6667, 0.1667, 0.2266], ["N", 0.8333, 0.5, 0.2266], ["N", 0.0, 0.8333, 0.2266], ["N", 1.0, 0.3333, 0.2266], ["H", 0.3333, 1.0, 0.2476], ["H", 0.1667, 0.1667, 0.2476], ["H", 0.3333, 0.5, 0.2476], ["H", 0.5, 0.8333, 0.2476], ["H", 0.6667, 0.6667, 0.2476], ["H", 0.6667, 0.1667, 0.2476], ["H", 0.8333, 0.5, 0.2476], ["H", 0.0, 0.8333, 0.2476], ["H", 1.0, 0.3333, 0.2476], ["O", 0.2265, 0.0553, 0.7228], ["Ti", 0.8466, 0.7174, 0.7351], ["O", 0.7706, 0.5724, 0.8576], ["O", 0.2885, 0.1469, 0.9623], ["Ti", 0.1436, 0.1474, 0.9461], ["Zn", 0.052, 0.5933, 0.8977], ["Ti", 0.6241, 0.2804, 0.6825], ["O", 0.577, 0.7965, 0.769], ["O", 0.4848, 0.01, 0.7588], ["Zn", 0.7661, 0.9482, 0.7746], ["O", 0.8413, 0.2097, 0.9612], ["Zn", 0.3977, 0.4052, 0.9268], ["O", 0.8082, 0.9568, 0.6721], ["O", 0.6412, 0.5762, 0.7507], ["O", 0.7121, 0.8337, 0.6128], ["O", 0.646, 0.3039, 0.6132], ["Ti", 0.8977, 0.5343, 0.839], ["Zn", 0.8313, 0.0016, 0.6323], ["O", 0.3124, 0.8864, 0.8499], ["Zn", 0.3112, 0.5099, 0.8008], ["Zn", 0.0917, 0.7597, 0.7827], ["Zn", 0.5062, 0.9686, 0.8604], ["O", 0.2419, 0.7277, 0.9139], ["O", 0.4791, 0.1722, 0.8076], ["Zn", 0.9786, 0.27, 0.7432], ["Ti", 0.2029, 0.917, 0.8734], ["Ti", 0.1748, 0.19, 0.6335], ["Zn", 0.1715, 0.559, 0.7479], ["O", 0.9018, 0.7465, 0.6593], ["O", 0.1601, 0.8314, 0.9622], ["O", 0.3249, 0.015, 0.902], ["O", 0.4832, 0.9981, 0.96], ["Zn", 0.3803, 0.2057, 0.8915], ["Zn", 0.1797, 0.3588, 0.6878], ["Ti", 0.3565, 0.686, 0.8935], ["O", 0.4125, 0.2952, 0.8531], ["O", 0.843, 0.643, 0.6123], ["O", 0.7358, 0.6663, 0.7027], ["O", 0.4079, 0.2812, 0.7688], ["Ti", 0.4087, 0.5451, 0.6362], ["O", 0.0815, 0.1718, 0.7515], ["O", 0.0509, 0.6682, 0.821], ["O", 0.1489, 0.1021, 0.6683], ["O", 0.3048, 0.3221, 0.7098], ["Zn", 0.3391, 0.0187, 0.6332], ["O", 0.6622, 0.4468, 0.6639], ["O", 0.3092, 0.1708, 0.614], ["Zn", 0.0929, 0.3942, 0.8757], ["Zn", 0.5148, 0.6809, 0.947], ["Ti", 0.998, 0.6663, 0.6325], ["O", 0.3377, 0.5173, 0.759], ["Zn", 0.0012, 0.6718, 0.9492], ["Zn", 0.2015, 0.2241, 0.8433], ["O", 0.5241, 0.5068, 0.9591], ["Zn", 0.3147, 0.9044, 0.9367], ["Zn", 0.8162, 0.128, 0.6868], ["Ti", 0.5156, 0.6483, 0.7461], ["O", 0.2908, 0.3776, 0.6547], ["Zn", 0.0476, 0.0926, 0.8877], ["O", 0.2355, 0.2338, 0.9125], ["Zn", 0.6661, 0.1973, 0.8127], ["O", 0.8503, 0.7056, 0.9634], ["O", 0.1538, 0.04, 0.8606], ["O", 0.8911, 0.6379, 0.7713], ["O", 0.2717, 0.3268, 0.8099], ["Ti", 0.844, 0.8517, 0.943], ["O", 0.4799, 0.9956, 0.6151], ["O", 0.9337, 0.6396, 0.718], ["O", 0.7411, 0.103, 0.7852], ["O", 0.4257, 0.1719, 0.6623], ["O", 0.6603, 0.1328, 0.8494], ["O", 0.7483, 0.2432, 0.9128], ["Zn", 0.7239, 0.5884, 0.789], ["O", 0.9377, 0.4403, 0.8659], ["O", 0.6697, 0.1524, 0.6692], ["O", 0.0024, 0.5125, 0.6144], ["O", 0.7906, 0.3954, 0.6996], ["O", 0.6978, 0.3464, 0.96], ["O", 0.0424, 0.7505, 0.8804], ["O", 0.5111, 0.7163, 0.7143], ["O", 0.3436, 0.6333, 0.6153], ["O", 0.9911, 0.5841, 0.6656], ["Ti", 0.0686, 0.0026, 0.7489], ["O", 0.3923, 0.5719, 0.9156], ["O", 0.1637, 0.3157, 0.9618], ["Zn", 0.6779, 0.485, 0.9369], ["O", 0.5743, 0.4922, 0.8112], ["O", 0.5068, 0.249, 0.7122], ["O", 0.3429, 0.6563, 0.9637], ["O", 0.024, 0.4105, 0.7702], ["O", 0.5595, 0.6575, 0.6563], ["O", 0.9891, 0.2882, 0.6689], ["O", 0.964, 0.8933, 0.718], ["Ti", 0.4392, 0.3143, 0.81], ["Zn", 0.9915, 0.3441, 0.6309], ["Zn", 0.7774, 0.2582, 0.8749], ["O", 0.8767, 0.5424, 0.9211], ["O", 0.5437, 0.39, 0.9053], ["Zn", 0.6512, 0.7796, 0.6871], ["O", 0.1082, 0.4325, 0.716], ["O", 0.7999, 0.4044, 0.8139], ["O", 0.2228, 0.7361, 0.7612], ["Zn", 0.8505, 0.678, 0.8913], ["O", 0.4959, 0.4805, 0.6127], ["Zn", 0.7291, 0.6977, 0.6351], ["Ti", 0.8841, 0.36, 0.9385], ["O", 0.9884, 0.0078, 0.9672], ["O", 0.047, 0.4166, 0.9159], ["O", 0.0177, 0.0375, 0.6165], ["Zn", 0.1931, 0.5028, 0.9449], ["Zn", 0.975, 0.9305, 0.6789], ["Zn", 0.4071, 0.8146, 0.7757], ["O", 0.51, 0.8395, 0.8847], ["Zn", 0.8837, 0.4539, 0.775], ["Zn", 0.9811, 0.4415, 0.691], ["Zn", 0.5838, 0.4457, 0.8661], ["Zn", 0.2755, 0.3204, 0.7502], ["Zn", 0.5212, 0.3405, 0.6338], ["O", 0.3593, 0.6911, 0.8088], ["O", 0.0139, 0.5064, 0.9641], ["O", 0.1616, 0.9614, 0.7757], ["Zn", 0.3637, 0.0775, 0.7722], ["O", 0.0491, 0.2212, 0.8626], ["O", 0.6856, 0.8404, 0.961], ["O", 0.7569, 0.7352, 0.9149], ["O", 0.8288, 0.1642, 0.6149], ["O", 0.9938, 0.9931, 0.9199], ["Zn", 0.2328, 0.6969, 0.8336], ["O", 0.8799, 0.8749, 0.7647], ["Zn", 0.6296, 0.1486, 0.9435], ["O", 0.1569, 0.8283, 0.6182], ["O", 0.2349, 0.5813, 0.8656], ["O", 0.1391, 0.3156, 0.6127], ["Ti", 0.3159, 0.176, 0.6965], ["Zn", 0.5718, 0.3692, 0.7446], ["Ti", 0.6698, 0.1357, 0.754], ["O", 0.6999, 0.311, 0.7592], ["Zn", 0.6533, 0.1469, 0.6297], ["Ti", 0.8277, 0.5842, 0.6849], ["O", 0.793, 0.1351, 0.7272]]}, "definitions": "The barrier for holes is the channel's valence edge less the insulator's, and that for electrons is the insulator's conduction edge less the channel's. By our own rule, the glass's valence edge passes over one filled level for every 20 anions, which in oxides usually puts it 0.2 to 0.7 eV under the highest, and with nitrogen can put it further. Its conduction edge passes over up to as many empty levels that are spread over fewer than ten atoms.", "run_times": ["r²SCAN and HSE06 on the channel's crystal (4 atoms): 11 s on 16 vCPUs (Intel Xeon).", "melt, quench and vibrations of the glass with PET-MAD, 6 runs (124 atoms): 2,600 to 3,142 s each on 4 vCPUs (AMD EPYC).", "r²SCAN relaxation of the glass in the DFT code, 6 runs (124 atoms): 195 to 1,601 s each on 16 vCPUs (AMD EPYC, Intel Xeon).", "levels of the glass in the DFT code, once with HSE06 and twice with dielectric-dependent PBE0, 6 runs (124 atoms): 443 to 730 s each on 16 vCPUs (AMD EPYC, Intel Xeon).", "melt and quench of the insulator on the channel with PET-MAD, 10 runs (308 atoms): 1,702 to 4,162 s each on 16 vCPUs (AMD EPYC).", "r²SCAN relaxation of the stack in the DFT code, 10 runs (398 atoms): 483 to 1,217 s each on 16 vCPUs (AMD EPYC, Intel Xeon)."]}